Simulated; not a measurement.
{"formula": "NiInSe2", "space_group": "Cc", "property": "band gap", "method": {"name": "HSE06, without phonons or spin–orbit coupling", "program": "dft", "known_error": "In our tests HSE06 left no gap in two magnets that are measured to have one of about 1 eV or more."}, "notes": ["The calculation keeps the crystal's symmetry, so it could miss a gap that needs orbitals or charges to order, or atoms to pair.", "The remaining notes are on the crystal's structure and ground state.", "Without a U, r²SCAN can turn an insulating sulfide or selenide with moments into a metal, as r²SCAN did GaV₄S₈ in our tests, though most such metals had no gap in HSE06 either.", "r²SCAN can give a metal moments that are too large, or that the real one lacks, and can choose the wrong order."], "values": {"band_gap_eV": 0.0}, "structure": {"cell": {"a": 8.3, "b": 8.072, "c": 7.026, "beta": 125.3}, "sites": [["Ni", "4a", 0, 0.1133, 0], ["In", "4a", 0.0086, 0.3777, 0.5], ["Se", "4a", 0.12, 0.1106, 0.7658], ["Se", "4a", 0.1537, 0.3475, 0.2512]], "relaxed_in": "r²SCAN", "starting_structure": "a calculated one from the Alexandria database"}, "ground_state": {"method": "r²SCAN", "program": "dft", "energy_above_hull_meV_per_atom": 80, "band_gap_eV": 0.0, "magnetic_order": "ferromagnetic"}, "notes_on_the_results": {"notes": ["The valence and conduction bands overlap, by at least 0.10 eV.", "It isn't counted as a half-metal in HSE06: the minority spin has a gap of 0.15 eV, but the Fermi level lies at or beyond its lower edge.", "The remaining notes are on the crystal's structure and ground state.", "The crystal's relaxation began in space group I-42d with 8 atoms in the primitive cell, and didn't keep that symmetry."]}, "run_times": {"this_property": ["HSE06 single point with band energies, 2 runs (8 atoms, 75 k-points, bands at 8 k-points, spin-polarised): 91 s to 1.8 min each on 16 vCPUs (AMD EPYC).", "PBEsol+U single point, 2 runs (8 atoms, 18 k-points, spin-polarised): 9 to 11 s each on 4 vCPUs (Intel Xeon).", "PBEsol+U search for the lowest filling of the orbitals (8 atoms, 18 k-points, spin-polarised, light settings): 46 s on 4 vCPUs (AMD EPYC).", "Together these used 57 vCPU-minutes."]}}